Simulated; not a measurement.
{"property": "binding energies and charge levels of a defect pair", "host": "germanium", "formula": "Ge", "space_group": "Fd-3m", "defect": "an interstitial O next to an interstitial O", "symbol": "O_i–O_i", "method": "The defects' values and the gaps are calculated by DFT, and not measured. The main ones are the hybrid HSE06's, with r²SCAN's beside them where those were obtained. The program is the DFT code, a plane-wave PAW code, at 420 eV, with one mean-value k-point in each supercell. In every functional the cell is held at r²SCAN's lattice, and the host's sites and the distances between them are r²SCAN's. At each charge r²SCAN relaxed many starts in the small cell (sites, bonds made or broken, spins and random moves), and the best of those in the main cell. HSE06 then relaxed the best few at the charges that might be stable, with further starts where a carrier might settle on one atom. In the main cell the lowest states' energies add r²SCAN's change from that k-point to a 2×2×2 mesh. Charged cells have Kumagai and Oba's correction (Phys. Rev. B 89, 195205), by our own code, with the static permittivity. Band edges are the perfect crystal's in the same functional, a hybrid's from a coarse mesh plus r²SCAN's change to a fine one, and they aren't shifted to the measured gap. As a check of the size, r²SCAN's lowest structures were relaxed again in the large cell. There is no spin–orbit coupling, dispersion term or vibrational energy. Each run's spin is collinear and fixed. Open shells with no net spin were tried only on dangling bonds in a covalent crystal, or where some moments had turned over by themselves. Holes on separate anions were mostly tried only with parallel spins, so their net spin is undecided.", "known_error": "Against 60 measured levels of pairs, most of them in Si and none a deep one in an oxide, this method's HSE06 missed by 0.09 eV on average and by at most 0.42, so close levels or spins may be in the wrong order, and 14 of the 60 came out metastable or at or beyond a band's edge. Against 18 measured binding energies HSE06 missed by 0.21 eV on average and by at most 0.74, nearly always binding too strongly. Other functionals' values weren't checked against measurements. Levels in wide-gap oxides and nitrides are probably less sure, since they move with the share of exact exchange. The large cell moved about 95% of r²SCAN's levels and bindings by 0.09 eV or less, though it tends to move a layered host's further. Searching 61 defects again, with three times the random moves, found a lower state in HSE06 for 5 of them, by 0.2 to 0.5 eV, and at 7 of 183 stable charges.", "definitions": "The two parts are nearest neighbours of their kinds of site, and an interstitial lies beside its partner or on an atom beside it. A binding energy is the separate parts' energy less the pair's, so it's positive where they attract. At a fixed charge the parts share it in the cheapest way that their counted states allow, which may leave a hole (h⁺) or an electron (e⁻) to the crystal. At a given Fermi level each has its own stable charge, and electrons come and go at that level. A neutral defect is the lowest of its neutral state and its charged ones with their carriers given to the crystal, at the band's edge or self-trapped. Each charge has the lowest sites, shape and spin that were found for it, so a level may join states on unlike sites. Levels are thermodynamic. Stable charges, structures and unlabelled values are HSE06's. A level at or just beyond an edge is of a localised state, and may lie inside the real gap, above all where HSE06's is too narrow. Another functional's values are for the same charges, from its own valence band, and may lie outside its own gap. They're left out where no such state was obtained in it, or its lowest isn't counted. A state isn't counted if a carrier has over 30% of its weight spread on the far half of the atoms, so shallow, hydrogen-like levels are missing, and such a donor or acceptor shows as charged across the gap. Nor is one in which the host breaks down at an extreme charge, by joining its anions with more holes than the parts bring or by further atoms leaving their sites, though most that have a milder charge's shape do count, as do most pairs with v_O at +2. Such states weren't searched in full. A state's energy is its cell's less the perfect cell's, with its electrons exchanged at the valence band's top and no reservoir for its atoms. Its nearest atoms are in Å from its middle. An atom's moment is the spin in its share of the cell, which can be a neighbour's dangling bond's. A small v is a vacancy.", "notes_with_values_in_HSE06_unless_they_name_another_method": [], "band_gap_eV": {"HSE06": 0.75, "r2SCAN": 0.35}, "binding_energies": {"at_fixed_charge": [{"reaction": "O_i(0) + O_i(0) → O_i–O_i(0)", "binding_eV": {"HSE06": 0.53, "r2SCAN": 0.52, "r2SCAN_in_the_large_cell": 0.5}}], "by_fermi_level_in_HSE06": [{"fermi_level": "the valence band's top", "reaction": "O_i(0) + O_i(0) → O_i–O_i(0)", "binding_eV": {"HSE06": 0.53}}, {"fermi_level": "mid-gap", "reaction": "O_i(0) + O_i(0) → O_i–O_i(0)", "binding_eV": {"HSE06": 0.53}}, {"fermi_level": "the conduction band's bottom", "reaction": "O_i(0) + O_i(0) → O_i–O_i(0)", "binding_eV": {"HSE06": 0.53}}], "between_neutral_defects_in_HSE06": {"binding_eV": {"HSE06": 0.53}, "with_their_carriers_in_the_crystal": []}}, "stable_charges_in_HSE06": [0], "charge_transition_levels": [], "parts_alone": {"O_i": {"stable_charges_in_HSE06": [0], "charge_transition_levels": []}}, "states": [{"method": "HSE06, with r²SCAN's change to the finer mesh in its energy", "charge": 0, "stable_for_fermi_levels_eV": [0.0, 0.75], "net_spin_μB": 0, "structure": "One O lies between the sites, with 2 Ge at 1.76 to 1.79 Å. One O lies between the sites, with 2 Ge at 1.76 to 1.80 Å. Those two atoms are 2.61 Å apart.", "energy_eV": {"HSE06": -1132.134}, "of_which_Kumagai_Oba_correction_eV": 0, "nearest_atoms": ["O 0.67 0.79 0.80", "O -0.67 -0.79 -0.80", "Ge -1.02 0.42 0.43", "Ge 1.21 2.00 2.00", "Ge 0.99 -1.28 -1.28", "Ge -0.46 -2.65 -2.64", "Ge -2.09 2.01 -1.03", "Ge 2.45 0.44 3.38", "Ge 2.45 3.38 0.44", "Ge -2.10 -1.03 2.01", "Ge -1.90 -1.04 -3.83", "Ge -1.90 -3.84 -1.03", "Ge -3.33 0.41 -2.42", "Ge -3.34 -2.43 0.41"]}], "search": {"charges_tried": [-2, -1, 0, 1, 2], "r2SCAN_relaxations_in_the_small_cell": 295, "r2SCAN_relaxations_in_the_main_cell": 19, "HSE06_relaxations": 1}, "host_crystal": {"lattice": "relaxed in r²SCAN", "primitive_cell_Å": ["0.0000 2.8377 -2.8377", "-2.8373 -2.8377 0.0000", "0.0000 2.8377 2.8377"], "atoms_Å": ["Ge -2.1280 0.7094 -2.1283", "Ge -0.7093 2.1283 2.1283"], "static_permittivity_in_r2SCAN_xx_yy_zz": [17.6, 17.6, 17.6], "supercells": {"small": {"atoms": 64, "nearest_image_Å": 11.3}, "main": {"atoms": 216, "nearest_image_Å": 17.0, "matrix": [[3, 6, 3], [3, 0, 3], [3, 0, -3]], "k_point": [0.23, -0.23, -0.25]}, "large": {"atoms": 440, "nearest_image_Å": 23.7}}}, "run_times": ["search of many r²SCAN relaxations, four at a time, in the small cell, 8 runs (65 to 66 atoms): 1,432 to 2,305 s each on 16 vCPUs (AMD EPYC).", "r²SCAN relaxation, in the main cell: 79 s on 32 vCPUs (AMD EPYC).", "r²SCAN relaxation, in the main cell, 19 runs: 6 to 16 s each on one H100.", "HSE06 band edges, in the primitive cell (2 atoms): 10 s on 32 vCPUs (AMD EPYC).", "r²SCAN band edges, in the primitive cell, 2 runs (2 atoms): 6 to 20 s each on 32 vCPUs (AMD EPYC).", "HSE06 relaxation, in the main cell, 2 runs: 16 to 18 s each on one H100.", "r²SCAN single point, in the main cell on 2×2×2 k-points: 239 s on 32 vCPUs (AMD EPYC).", "r²SCAN single point, in the main cell on 2×2×2 k-points, 6 runs: 11 to 19 s each on one H100.", "r²SCAN single point, in the main cell: 5 s on one H100.", "r²SCAN relaxation, in the large cell, 2 runs: 14 to 17 s each on one H100."]}